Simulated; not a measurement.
{"formula": "SrTcO3", "space_group": "Pm-3m", "property": "a calculation that gave no result", "of": {"calculation": "magnetocrystalline anisotropy", "settings": {"functional": "r2SCAN", "self-consistent": false}}, "method": {"name": "magnetocrystalline anisotropy, for the crystal as relaxed in r²SCAN", "program": "dft"}, "notes": ["The remaining notes are on the crystal's structure and ground state.", "A real form can lie above another if it is made at high pressure or temperature. DFT can also misrank two forms, as r²SCAN puts rutile above anatase, and hcp Co above bcc.", "r²SCAN can choose the wrong magnetic order, or give one to a crystal that really has none."], "caution": "The crystal's structure or ground state is in some doubt; see the notes after the results.", "structure": {"cell": {"a": 3.962}, "sites": [["Sr", "1a", 0, 0, 0], ["Tc", "1b", 0.5, 0.5, 0.5], ["O", "3c", 0, 0.5, 0.5]], "relaxed_in": "r²SCAN", "starting_structure": "a calculated one from the Materials Project"}, "ground_state": {"method": "r²SCAN", "program": "dft", "energy_above_hull_meV_per_atom": 10, "magnetic_order": "antiferromagnetic"}, "notes_on_the_results": {"notes": ["It gave no orbital moments. In r²SCAN the spin moments within atomic spheres are Tc ±1.46 μB. Without spin–orbit coupling, and on a rough k-mesh, the gap is about 1.5 eV. The crystal and its order are cubic, so to second order in the coupling no direction is favoured. The fourth-order constant that is left isn't calculated. No orbital moments are given, since they come from second variation, which fails for this crystal. The finest k-mesh has 64 points, with a smearing of 0.05 eV.", "The remaining notes are on the crystal's structure and ground state.", "The crystal lies 10 meV per atom above another structure of this formula, one from the Materials Project in space group Pnma.", "Without a U, the gap in r²SCAN of a compound with moments on an open d shell can be several times too narrow."]}, "run_times": {"this_calculation": ["r²SCAN single point with force-theorem magnetic anisotropy, stopped by an error (10 atoms, 4×4×4 k-mesh, spin-polarised): 8 s on 16 vCPUs (AMD EPYC).", "r²SCAN single point (10 atoms, 4×4×4 k-mesh, spin-polarised): 10 s on 4 vCPUs (AMD EPYC).", "Together these used 2.8 vCPU-minutes."]}}